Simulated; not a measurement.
{"formula": "Sc4TiTa3N8", "space_group": "R-3m", "property": "orbital make-up of the electronic states", "method": {"name": "r²SCAN, with Löwdin's projections of the states", "program": "our DFT code", "known_error": "In our tests on 61 crystals, our DFT code and VASP agreed within 0.05 eV on a centre and 1 point on a share nine times in ten, but another choice of orbitals often changes a share by 10 to 60% of itself, and typically moves a centre by 0.1 eV, or by 0.3 for an early metal's d and 0.7 for a metal's p."}, "notes": ["Our DFT code projects the states on free atoms' orbitals, made orthogonal by Löwdin's method, and our own script averages over energy, so counts and shares are approximate.", "A shell's centre is the mean energy of the middle 80% of its filled states, over all its element's atoms, and its marks are the means around their 10% and 90% points. Its count includes its share of the bonds, so a formally empty shell has one too.", "What a shell has below the lowest energy that is counted, as in the 2s bands of N, O and F, is left out, so its count can be short.", "Energies are from the Fermi level, and states are counted down to −12 eV. A shell may have gaps between its marks, so its centre is a mean and needn't be a level. Weight in a distant band can pull a mark far out, and the centre too.", "Densities of states are of both spins, and are converged to about 5%, except beside narrow peaks and in dips. Those at the Fermi level are averaged over about 0.1 eV, so beside a steep edge they take in its tail.", "The rest of the states lies in shells that aren't named, such as most elements' outer s, or in no orbital, as between the atoms. Most metals' empty p shells aren't projected on, so their neighbours' counts and shares take in part of that weight.", "The d shell of Sc is wide enough to take in part of the neighbours' states, so its weight in the filled states and at the Fermi level can be too high.", "These states are calculated without spin–orbit coupling, which would split Ta 5d."], "values": {"filled_shells": {"Sc 3d": {"electrons_per_atom": 1.6, "centre_eV": -4.4, "lower_mark_eV": -6.9, "upper_mark_eV": -0.7}, "Ti 3d": {"electrons_per_atom": 2.5, "centre_eV": -3.61, "lower_mark_eV": -6.6, "upper_mark_eV": -0.2}, "Ta 5d": {"electrons_per_atom": 3.1, "centre_eV": -4.7, "lower_mark_eV": -7.4, "upper_mark_eV": -0.5}, "N 2p": {"electrons_per_atom": 4.2, "centre_eV": -5.47, "lower_mark_eV": -7.2, "upper_mark_eV": -3.6}}, "states_at_the_fermi_level_per_eV_per_atom": 0.34, "mean_states_per_eV_per_atom_in_ranges_from_the_fermi_level": {"−1.5 to 0 eV": 0.23, "−0.3 to 0 eV": 0.33, "0 to 0.3 eV": 0.33, "0 to 1.5 eV": 0.37}, "shares_at_the_fermi_level_percent": {"Ta 5d": 40, "Ti 3d": 21, "Sc 3d": 19, "N 2p": 16, "the rest": 3}, "states_at_the_fermi_level_per_eV_per_atom_of_its_element": {"Sc 3d": 0.26, "Ti 3d": 1.18, "Ta 5d": 0.74, "N 2p": 0.11}}, "structure": {"cell": {"a": 6.208, "c": 15.395}, "sites": [["Sc", "3a", 0, 0, 0], ["Sc", "9e", 0.5, 0, 0], ["Ti", "3b", 0, 0, 0.5], ["Ta", "9d", 0.5, 0, 0.5], ["N", "6c", 0, 0, 0.248], ["N", "18h", 0.1662, 0.8338, 0.5803]], "relaxed_in": "r²SCAN", "starting_structure": "a calculated one from the Alexandria database"}, "ground_state": {"method": "r²SCAN", "program": "our DFT code", "energy_above_hull_meV_per_atom": 102, "magnetic_order": "none"}, "notes_on_the_results": {"notes": ["Within 1.5 eV of the Fermi level the density of states, per eV and atom and averaged over about 0.1 eV, is highest (0.49) at the upper end of that range. Within 1.5 eV of the Fermi level it is lowest (0.12) at the lower end of that range."]}, "run_times": {"this_property": ["Our DFT code, r²SCAN single point with density of states (16 atoms, 7×7×7 k-mesh, 13×13×13 k-mesh for the density of states): 32 s on 16 vCPUs (AMD EPYC)."]}}